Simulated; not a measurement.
{"formula": "AgCuSn2Se4", "space_group": "Fmm2", "property": "plasma frequency and Fermi velocity", "method": {"name": "r²SCAN+rVV10", "program": "The DFT code and BoltzTraP2 26.3.1", "known_error": "In our tests on 28 metals, its plasma frequencies missed the measured ones by 13% in the median and were mostly too high, most of all in the magnets Fe and FeSn, at 1.7 and 2.6 times the measured."}, "notes": ["BoltzTraP2 interpolated the bands from 3375 irreducible k-points. The sums over the Fermi surface are at 300 K, without spin–orbit coupling. The plasma frequency is Drude's, unscreened. All electrons are taken to have one mean free path λ, which isn't calculated. Correlations that make electrons heavier are left out."], "values": {"plasma_frequency_eV": 2.97, "rms_fermi_velocity_1e5_m_per_s": 6.71, "resistivity_times_mean_free_path_1e-16_ohm_m2": 43.8, "lowest_plasma_frequency_eV": 1.28, "highest_plasma_frequency_eV": 4.74, "resistivity_times_mean_free_path_along_best_axis_1e-16_ohm_m2": 20.6, "resistivity_times_mean_free_path_along_worst_axis_1e-16_ohm_m2": 129}, "structure": {"cell": {"a": 8.249, "b": 10.029, "c": 9.761}, "sites": [["Ag", "4a", 0, 0, 0], ["Cu", "4a", 0, 0, 0.505], ["Sn", "8b", 0.25, 0.25, 0.2424], ["Se", "8c", 0, 0.231, 0.4175], ["Se", "8d", 0.2346, 0, 0.6508]], "relaxed_in": "r²SCAN+rVV10", "starting_structure": "a calculated one from the Alexandria database"}, "ground_state": {"method": "r²SCAN+rVV10", "program": "dft", "energy_above_hull_meV_per_atom": 103, "magnetic_order": "none"}, "notes_on_the_results": {"notes": ["The plasma frequency is 4.74 eV along b, 1.51 along c and 1.28 along a, with a root mean square of 2.97. On their own k-mesh, these sums have 0.19 states per eV and atom at the Fermi level.", "The resistivity times λ is 20.6 × 10⁻¹⁶ Ω m² along b, 82.8 along c and 129 along a, with a harmonic mean of 43.8."]}, "run_times": {"this_property": ["r²SCAN+rVV10 single point with band energies, 10 runs (8 atoms, 6×6×6 k-mesh): from 13 s (bands at 74 k-points) to 55 s (bands at 1,688 k-points) on 16 vCPUs (AMD EPYC), summing to 4.9 min.", "BoltzTraP2, band interpolation and Boltzmann transport, 4 runs (8 atoms, 3 bands): from 4 s (74 irreducible k-points) to 9 s (1,229 irreducible k-points) on 4 vCPUs (Intel Xeon), summing to 21 s.", "BoltzTraP2, band interpolation and Boltzmann transport (8 atoms, 3 bands, 3,375 irreducible k-points): 33 s on 32 vCPUs (Intel Xeon).", "Together these used 98 vCPU-minutes."]}}